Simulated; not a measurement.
{"film": "amorphous SiBCN with 8% H", "gas": "CO₂", "method": "Plane-wave PAW DFT in VASP 6.6.1, at Γ, in fixed periodic cells with one neutral molecule or atom of the gas. The learned potential PET-MAD-S 1.6, with D3, proposed the sites and paths, and chose the optimiser's steps. Any structure here was then relaxed on r²SCAN+rVV10's own forces, with a cutoff of 400 eV and VASP's standard PAW datasets for most non-metals. Those settings also gave the vibrations, and leave multiple bonds such as N₂'s about 1% too long. Energies are single points at those structures, with more accurate datasets and a cutoff of 600 eV, in r²SCAN+rVV10, rev-vdW-DF2, PBE0-D3(BJ) and r²SCAN. The last lacks long-range dispersion, and any of them may prefer another site or path than the first's. Spin is assumed to be absent. Energies have no zero-point or thermal term, unless they say so.", "cells": "The film is modelled by 5 periodic cells, with no surface, which were chosen from 12 for a low energy and a wide gap. Each was built from chosen groups, with no dangling bond, by Wooten, Winer and Weaire's bond switching on our own rough springs, at a chosen 2.3 g/cm³, so its chemistry is assumed, and a deposited film has more defects. The learned potential PET-MAD-S 1.6 then relaxed each, with or without a brief anneal, and kept whichever of 20 or more local disturbances lowered it, and r²SCAN+rVV10 relaxed it to zero stress. Relaxing them broke a few bonds in four of the five, so their gaps may be those of defects. This case tried 5 of them, with their atoms relaxed again in VASP.", "check_against_measurements": "This case has no verdict of its own. r²SCAN+rVV10's medians, with zero-point energy, were compared with measurements by marks that were set beforehand. For He, Ne, H₂, O₂, Ar and N₂ in plain, melt-quenched amorphous SiO₂ they're 0.07 eV from silica glass's heats of solution on average, and five bind too strongly. That passes the mark of 0.1 eV, but is 64% of their mean size, so it shows little more than that they're small. SiO₂ of ordinary density that was built by bond switching does the same.", "known_errors": "These are in r²SCAN+rVV10, with percentages of the values' mean size. A case's cells scatter by 0.12 eV (33%) on average, as a standard deviation, so a median of five is itself rough. In cells of 22 films, nearly all of light elements, eight k-points, relaxing at the final settings, or single points in a second code (our DFT code) each moved the value by at most 0.006 eV (under 2%) on average, as did eight copies of the cell with one molecule, in the learned potential. A harder search from another seed found a site more than 0.05 eV lower in 1 of 30 cells, by 0.38 eV (57% of that one).", "film_alone": {"atoms_in_a_cell": {"Si": 28, "B": 24, "N": 54, "C": 8, "H": 10}, "density_g_per_cm3": 2.39, "median_gap_at_Γ_eV": {"r²SCAN+rVV10": 2.67, "rev-vdW-DF2": 2.27, "PBE0-D3(BJ)": 4.09, "r²SCAN": 2.69}}, "definitions": "A cell's energy of solution is that of moving one molecule or atom from the vacuum to the lowest site found in that cell, and is negative where it binds. The gas has to stay whole, with no new covalent bond, though it may bind to a metal's ion, and H₂O, NH₃, HF and H₂ to any cation. The potential relaxed it from dozens of starts in each cell, and r²SCAN+rVV10 from the lowest few of those. A real film also has rare sites that cells so small lack, which could hold the first of a gas more tightly. The gas's vibrations are harmonic, with the film held. One whose force constant is negative or under 0.05 eV/Å² is listed as soft, and is raised to that wherever it's used. The film's strain energy is that of its atoms as they stand, with the gas taken away, minus the relaxed film's. Two of the film's atoms count as bonded up to 0.33 Å beyond their covalent radii's sum, but not a metal to a metal, Si or Ge, nor two cations that only share an edge. A bond is listed as broken or made only if their distance also changes by more than 0.5 Å.", "cells_with_a_value": 5, "doubts": ["Some of these results are doubtful; see the notes after them."], "free_gas_in_r²SCAN+rVV10": {"bonds_Å": [1.168, 1.168], "wavenumbers_per_cm": [650, 650, 1350, 2420]}, "median_energy_of_solution_eV": {"r²SCAN+rVV10": -0.56, "rev-vdW-DF2": -0.49, "PBE0-D3(BJ)": -0.51, "r²SCAN": -0.2}, "methods_with_dispersion_agree": {"on_the_sign": true, "spread_eV": 0.07, "as_a_percent_of_r²SCAN+rVV10's": 13}, "r²SCAN+rVV10's_median_with_the_gas's_zero-point_energy_eV": -0.55, "by_cell": {"cell 1": {"energy_above_the_free_gas_eV": {"r²SCAN+rVV10": -0.6, "rev-vdW-DF2": -0.49, "PBE0-D3(BJ)": -0.53, "r²SCAN": -0.2}, "r²SCAN+rVV10": {"zero-point_energy_above_the_free_gas's_eV": 0.03, "gas's_wavenumbers_per_cm": [60, 70, 80, 150, 160, 600, 620, 1350, 2400], "gas's_bonds_Å": [1.167, 1.171], "nearest_contacts_Å": "O···H 2.21, O···H 2.49, O···B 2.85, O···B 3.00, C···N 3.01, O···N 3.03", "gas's_Bader_charge": -0.05, "from_its_centre_to_the_untouched_film's_nearest_atom_Å": 2.78, "film's_largest_move_Å": "H 0.20", "film's_strain_energy_eV": 0.02, "film's_bonds_changed": "none", "gas's_atoms_from_its_centre_Å": "C 0.00 0.00 0.00; O -0.38 -0.34 -1.05; O 0.38 0.34 1.05", "film's_atoms_within_4_Å_of_that_centre": "H 2.58 0.61 0.98; H 0.54 1.50 -2.45; B -2.91 -0.38 0.25; N -2.74 0.97 0.81; N 2.49 -1.98 0.01; N -2.59 -1.50 1.14; N 1.56 1.46 -2.52; H 0.07 3.13 -1.27; B 0.53 -2.30 2.47; N 0.24 -3.16 1.31; N 3.41 0.13 1.31; Si 1.47 -3.35 0.13; N 1.03 3.43 -1.08; B 2.07 2.63 -1.73; Si -2.20 -1.33 2.86; Si 3.16 -1.53 1.61; C -3.65 -0.59 -1.20; N -2.06 0.36 3.28; N 1.92 -1.99 2.75; N 2.10 -1.48 -2.97; N -2.94 2.19 -1.59"}}, "cell 2": {"energy_above_the_free_gas_eV": {"r²SCAN+rVV10": -0.56, "rev-vdW-DF2": -0.44, "PBE0-D3(BJ)": -0.5, "r²SCAN": -0.2}, "r²SCAN+rVV10": {"zero-point_energy_above_the_free_gas's_eV": 0.03, "gas's_wavenumbers_per_cm": [70, 80, 120, 140, 200, 570, 620, 1340, 2390], "gas's_bonds_Å": [1.169, 1.171], "nearest_contacts_Å": "O···H 2.20, O···H 2.70, C···N 2.76, O···H 2.81, C···N 2.88, O···N 2.93", "gas's_Bader_charge": -0.07, "from_its_centre_to_the_untouched_film's_nearest_atom_Å": 2.78, "film's_largest_move_Å": "H 0.18", "film's_strain_energy_eV": 0.01, "film's_bonds_changed": "none", "gas's_atoms_from_its_centre_Å": "C -0.01 0.01 -0.02; O -1.06 -0.22 0.43; O 1.07 0.21 -0.41", "film's_atoms_within_4_Å_of_that_centre": "N -1.03 -0.12 -2.59; N 0.45 1.28 2.53; N 1.18 -1.74 2.04; H -0.56 1.20 2.67; H -2.79 -1.14 -0.59; N -1.79 1.97 -1.56; Si 1.39 -0.18 2.83; H 2.01 -2.23 -1.44; B -1.77 -1.40 -2.46; B -2.12 0.90 -2.47; N -2.79 -1.63 -1.48; N 1.95 -2.90 -0.67; Si 2.42 -2.47 0.98; N 0.30 3.60 -1.53; Si 0.08 -0.12 -3.93"}}, "cell 3": {"energy_above_the_free_gas_eV": {"r²SCAN+rVV10": -0.56, "rev-vdW-DF2": -0.53, "PBE0-D3(BJ)": -0.51, "r²SCAN": -0.2}, "r²SCAN+rVV10": {"zero-point_energy_above_the_free_gas's_eV": 0.01, "gas's_wavenumbers_per_cm": ["soft", 30, 50, 70, 80, 630, 640, 1350, 2400], "gas's_bonds_Å": [1.168, 1.171], "nearest_contacts_Å": "O···H 2.41, O···H 2.78, C···H 2.85, O···H 2.90, O···H 3.05, O···H 3.14", "gas's_Bader_charge": -0.03, "from_its_centre_to_the_untouched_film's_nearest_atom_Å": 2.78, "film's_largest_move_Å": "H 0.10", "film's_strain_energy_eV": 0.01, "film's_bonds_changed": "none", "gas's_atoms_from_its_centre_Å": "C 0.00 0.00 0.00; O -0.45 -0.87 -0.64; O 0.45 0.87 0.64", "film's_atoms_within_4_Å_of_that_centre": "H -0.58 1.84 -2.09; H -0.44 3.09 0.39; H -0.06 -0.49 -3.37; N 2.38 1.41 -2.20; N -1.22 2.63 -2.10; H -2.54 -2.52 0.52; H 0.30 0.54 3.67; N -2.77 2.11 1.51; B 3.18 -2.09 -0.22; H 0.94 -3.67 -0.39; N 3.25 -0.19 2.04; N 0.12 0.38 -3.87; N 2.84 -2.14 -1.63; N 2.67 -2.68 1.02"}}, "cell 4": {"energy_above_the_free_gas_eV": {"r²SCAN+rVV10": -0.34, "rev-vdW-DF2": -0.19, "PBE0-D3(BJ)": -0.28, "r²SCAN": 0.09}, "r²SCAN+rVV10": {"zero-point_energy_above_the_free_gas's_eV": 0.03, "gas's_wavenumbers_per_cm": [80, 100, 120, 160, 170, 580, 620, 1350, 2410], "gas's_bonds_Å": [1.167, 1.169], "nearest_contacts_Å": "O···H 2.07, O···H 2.10, O···H 2.62, C···N 2.84, O···N 2.87, O···H 2.89", "gas's_Bader_charge": -0.06, "from_its_centre_to_the_untouched_film's_nearest_atom_Å": 2.62, "film's_largest_move_Å": "H 0.12", "film's_strain_energy_eV": 0.04, "film's_bonds_changed": "none", "gas's_atoms_from_its_centre_Å": "C 0.00 0.00 -0.02; O 1.14 0.26 -0.01; O -1.14 -0.26 0.02", "film's_atoms_within_4_Å_of_that_centre": "H 0.33 1.64 2.07; N 0.10 0.58 -2.80; H 0.80 -0.14 2.84; N -0.69 2.54 -1.37; B 0.25 1.94 -2.29; H 2.82 -0.50 -0.92; H -2.23 -1.99 -0.45; N 1.36 -1.03 2.71; N 0.46 -3.12 1.06; N 0.13 1.38 3.04; Si 0.24 -2.25 2.49; B -1.30 0.25 -3.24; N -1.44 -2.06 2.43; B -2.28 2.39 1.22; Si -0.16 3.58 -0.08; N 1.53 3.25 -0.20; Si -0.46 -3.59 -0.34; N -1.10 3.24 1.34; N -2.52 0.80 -2.59; N -2.12 -3.00 -0.53; N 0.72 -3.31 -1.64; H -1.42 -2.49 -2.45; N -2.71 1.55 2.26; B 0.56 -2.51 -2.88; N 3.81 -0.26 -0.89; Si -1.54 1.24 3.41"}}, "cell 5": {"energy_above_the_free_gas_eV": {"r²SCAN+rVV10": -0.62, "rev-vdW-DF2": -0.54, "PBE0-D3(BJ)": -0.58, "r²SCAN": -0.27}, "r²SCAN+rVV10": {"zero-point_energy_above_the_free_gas's_eV": 0.02, "gas's_wavenumbers_per_cm": [50, 50, 80, 100, 120, 620, 630, 1350, 2400], "gas's_bonds_Å": [1.165, 1.173], "nearest_contacts_Å": "O···H 2.53, O···H 2.58, O···H 2.77, C···N 3.12, O···N 3.20, O···N 3.23", "gas's_Bader_charge": -0.04, "from_its_centre_to_the_untouched_film's_nearest_atom_Å": 3.12, "film's_largest_move_Å": "N 0.11", "film's_strain_energy_eV": 0.01, "film's_bonds_changed": "none", "gas's_atoms_from_its_centre_Å": "C 0.00 0.00 0.00; O 0.26 -1.14 0.00; O -0.26 1.14 0.00", "film's_atoms_within_4_Å_of_that_centre": "N 2.98 0.67 -0.64; H -2.66 1.54 0.69; Si 3.16 0.47 1.10; N -2.14 -1.69 2.10; H -2.05 2.52 -1.24; H -3.39 -0.51 -0.62; N 2.63 -0.70 2.26; B -0.03 0.16 3.63; N -3.53 1.13 0.34; N -1.38 0.59 3.41; N 2.57 2.03 1.78; H -0.02 3.39 1.60; Si -2.99 -2.42 0.72; B 3.17 1.98 -1.23; Si -0.80 -2.53 2.92; N 0.20 -1.30 3.72; N -1.94 -3.46 -0.12; N -3.60 -1.50 -0.75"}}}, "notes_on_the_results": {"doubts": ["The gas broke up or bonded to the film in 182 of the learned potential's 620 relaxations to a site. Those runs are left out. Many starts force it into tight places, so that share isn't a likelihood. Such a reaction could hold it more tightly, or carry it through in another form."]}, "run_times": ["r²SCAN+rVV10 relaxation and vibrations of the free gas, in VASP (3 atoms): 608 s on 16 vCPUs (Intel Xeon).", "single points in r²SCAN+rVV10, then rev-vdW-DF2, then r²SCAN, then PBE0-D3(BJ), in VASP, 14 runs (3 to 127 atoms): 222 to 2,116 s each on 16 vCPUs (AMD EPYC, Intel Xeon).", "r²SCAN+rVV10 relaxation of the film alone, in VASP, 5 runs (124 atoms): 172 to 258 s each on 16 vCPUs (AMD EPYC, Intel Xeon).", "the search for sites and paths with the learned potential PET-MAD-S 1.6, 5 runs (127 atoms): 1,152 to 5,566 s each on 16 vCPUs (AMD EPYC).", "r²SCAN+rVV10 relaxation of the gas at a site, in VASP, 15 runs (127 atoms): 127 to 1,010 s each on 16 vCPUs (AMD EPYC, Intel Xeon).", "r²SCAN+rVV10 search for the saddle at a top, in VASP, 12 runs (127 atoms): 343 to 989 s each on 16 vCPUs (AMD EPYC, Intel Xeon).", "r²SCAN+rVV10 relaxations from both sides of the highest top, in VASP, 3 runs (127 atoms): 1,390 to 1,570 s each on 16 vCPUs (AMD EPYC, Intel Xeon).", "single points in r²SCAN+rVV10, in VASP, 8 runs (124 atoms): 187 to 476 s each on 16 vCPUs (AMD EPYC).", "r²SCAN+rVV10 vibrations of the gas in the held film, in VASP, 8 runs (127 atoms): 792 to 1,499 s each on 16 vCPUs (AMD EPYC, Intel Xeon)."]}